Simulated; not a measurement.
{"film": "NiSi", "face": "NiSi(111)", "precursor": "NiCl2", "co_reactants": ["Si3H8"], "about": "A calculated cycle of thermal atomic layer deposition (ALD), in growth on one face of the film itself, so it says nothing of nucleation on another material. Its values are calculated, and use a measurement only where they say so. The precursor and the process may never have been tried, and volatility wasn't calculated. * marks an adsorbed species, (g) a gas and (s) a solid. Formulas show which atoms are joined, and no multiple bonds.", "caveat": "In rev-vdW-DF2's tests of this slab with Cl, CO and an adatom, a finer k-mesh than the energies' moved an energy of adsorption by up to 0.01 eV (0.8%), a wider cell (where the site was the same) by 0.009 eV (0.7%), and more held layers by 0.03 eV (2.3%), where the percentages are of those energies' mean size.", "series": ["Thermal ALD on NiSi(111) with Si3H8, in which the metal's precursor changes", "Thermal ALD on NiSi(111) from NiCl2, in which the co-reactant changes", "Thermal ALD from NiCl2 and Si3H8, in which the film or its face changes"], "conditions": "NiCl2 at 10 Pa for 2 s, then Si3H8 at 100 Pa for 10 s, each followed by 5 s in vacuum. Single NiCl2 units are in equilibrium with larger molecules, which are taken to land as such units with no barrier.", "method": {"slab": "The slab was cut from the crystal at rev-vdW-DF2's lattice (a = 5.156, b = 3.364, c = 5.600 Å), and is 8.2 Å thick, with its lowest 57% of atoms held and Ni and Si outermost. In rev-vdW-DF2 it had the lowest surface energy, by only 1 to 3%, of 39 endings of 9 low-index faces that aren't polar, each in its smallest cell, at chemical potentials midway between those of the film's equilibria with its two neighbouring solids.", "dft": "Plane-wave PAW DFT in our DFT code. Each adsorbed fragment and each step was calculated alone on a slab about 11 to 14 Å wide. Learned potentials proposed poses and paths, and rev-vdW-DF2 gave the structures and the adsorbates' harmonic vibrations. r²SCAN+rVV10, optB88-vdW and RPBE are single points on those. optB88-vdW is close kin to rev-vdW-DF2, so their agreement shows little. RPBE has no dispersion, and can leave a molecule unbound on those structures, which acts as a false barrier to its landing, so its kinetics means little for bulky precursors.", "network": "The steps were listed by rule: the loss of each ligand, the scissions of small fragments, chosen transfers of H and of ligands, and the ways to volatile products. A step outside that list may be faster. A metal complex or silane that any of our cycles doses is taken only in the pose in which it lands, even where a step makes it on the face. Some have a form that is lower by 0.2 to about 2 eV, so such a step can be far too slow.", "rates": "Harmonic transition-state theory, on the adsorbates' own modes less a saddle's lowest, with those under 50 cm⁻¹ raised to that, and ideal gases with their full entropy. There's no tunnelling, and equivalent paths count once. Diffusion and a molecule's landing in its adsorbed state are assumed to have no barrier. An atom joins or leaves a solid, with no barrier, as a bare adatom. On a flat face a lone one usually lies well above the solid, so the last ligand may leave more easily at a real step or island. A metal atom can also do so with one of the face's O, as at a kink, and in a further run with one halogen. Either can give etching, which may or may not be real. Where DFT's layers of a compound film's own elements, or of Al or Zn, gather into islands, atoms also pass straight between those and the solids, which can speed etching as well as growth, though a step's values are a lone adatom's. Other atoms first have to leave theirs.", "simulation": "Our own mean-field rate equations, with 15 sites a nm² and nothing fitted to measurements, ran from the clean face for up to 100 cycles. Residues can go on building up for thousands, so even a growth that isn't marked as still changing may later fall, or stop. By-products never return, one with a metal, Si or B but no C or H leaves no faster than its vapour pressure in that functional allows (where it isn't also a reactant, and the calculated solids and 100 Pa of O2 can make it up; RPBE's is often many powers of ten above the others', and can give false etching), and the face keeps its structure. In a cycle, residues stay on top and block the face, and a solid that their chemical potentials favour is only noted. The precursor was also run by itself, on the steps that all its cycles on this face share, and once more with its metal's carbides, nitrides, oxides and phosphides free to grow and one atomic layer of the film within reach. Any carbon of its own can also become graphite, with no barrier, in a third such run, and in no other. In those three its own O, and its N except on a nitride, are crowded as its other fragments are. No other solid has a surface of its own, so the model can miss the growth of an oxide that ends a real window. The cycles ended sooner only where they repeated exactly, or were very slow to integrate. Any others are marked as still changing if their deposit varied by over 5% plus 0.005 atoms a nm² in the last 30, unless they swing. A swing's mean can depend on the time steps. The metal and each calculated compound of the film's two elements can grow, with no barrier to nucleation or to mixing, though a bare metal atom reaches a compound only through its pure solid, and one atomic layer of the earlier film can react in each cycle, or in the whole of a reactant's run by itself. Many windows rest on that depth. Si or B that nothing takes up stays adsorbed, so its dose limits itself by assumption. Bare foreign adatoms that are under 1e-20 a site name no solid, unless the face also holds islands of them, or bare carbon chains.", "crowding": "A fragment's binding weakens as in DFT's layers of it, or of one with the same two or more atoms other than H, and steeply beyond the densest, which a small cell can make too sharp for a large ligand. Any other, and NH3, is raised by the layer's spreading pressure times its van der Waals footprint, and if it's volatile by at most its binding. Any attraction in DFT's layers is left out, unless single atoms gather into islands. A gas with a calculated vapour pressure counts as volatile above 1e-4 Pa, a sharp switch that can itself start or stop the growth. Only this cycle's own layers lend their curves, so another cycle on this face may crowd the same fragment differently. A molecule that may lie on top of the layer takes almost no room, so one that evaporates slowly can pile up past a layer. A metal complex's saddle is raised as its reactants are, and any other by the mean of its two sides. There are no hydrogen bonds between unlike species, so NH3 and H2O are hindered too much. In 5678 of our rev-vdW-DF2 calculations of a fragment or a saddle in a layer of another, made after this rule was chosen, the mean rise was 0.52 eV, and 0.80 eV by this rule, whose mean error was 0.50 eV (77% of the rises' mean size). 40% of those layers were of O, CO, Cl or F, and 75% on pure metals. A full layer can jam, since a step's products need their whole size in it, which can give a false lack of growth. Growth can be very sensitive to those sizes: making one residue 7% smaller cut one cycle's a hundredfold, and giving fragments that differ only in H their own sizes, in place of one, moved some onsets by over 200 K, in several functionals alike. The model also assumes that H crowds only H, that bare metal atoms crowd only each other, that a co-reactant's own O, N, halogen, Si, B, Al or Zn species crowd only each other (but for O beside a halide or oxide precursor), and that all the rest crowd each other. In DFT's layers those groups do crowd each other. The assumption stands in for a real layer's defects and for reactions on top of it, so the groups' amounts can add up to more than a real face holds. One further run has a single group."}, "checks_against_measurements": ["This model missed our pass mark against published processes (70% of each outcome right, and temperatures within 50 K, better than guessing their median and 75% in order). So did an earlier version, whose cases guided its changes. It ran at its own doses, on flat faces, and is fitted to no case, but wasn't built blind to any. Growth counted, self-limited or not, at any temperature that the paper tried, unless one foreign solid stayed favoured. The figures are rev-vdW-DF2's. Its new cases are too few for a pass. Of 6 processes that grew the metal, it grew it in 3, but all of those are just old cases with one more dose. In 6 that grew an oxide or a nitride, it grew no metal, but nothing else either. For 7 precursors, its temperatures of decomposition were a mean 219 K from the published ones (42% of the absolute temperature; +162 K with its sign), or 120 K (23%; +40 K) if their carbon can become graphite, against 85 K for guessing their median. Many of the published ones are only upper bounds, and one is disputed. On the old cases, which are no test of the changes, it grew the metal in 19 of the 24 that did (RPBE in 4, and rev-vdW-DF2 in 2 if every adsorbate crowds every other), and wrongly in 3 of the 11 that didn't. It was off by 78 K (16%; +58 K) in 18 lowest reported temperatures of growth, against 47 K for guessing, and by 267 K (50%; +255 K) in 8 of decomposition, or 126 K (24%; +37 K) with graphite, against 86 K. Temperatures outside 50 to 650 °C count as those ends, and without graphite 9 of the 15 precursors didn't decompose below 650 °C. Most of the processes that grew the metal burn the ligands of Ru, Rh or Ir, and none confirms the model's growth from a chloride, or of a silicide or an aluminide.", "Against the tabulated enthalpies of 26 whole reactions of 12 precursors (halides, carbonyls and RuO₄), for each molecule of precursor, the mean absolute error was 1.57 eV (47% of the mean size) in rev-vdW-DF2, 1.59 (47%) in r²SCAN+rVV10, 1.94 (57%) in optB88-vdW and 1.76 (52%) in RPBE. Every one was too far uphill in every method, so the methods' spread doesn't show this error. VASP repeated three of them in all but RPBE, and was a further 0.05 to 0.36 eV uphill (2% to 13% of the error). In rev-vdW-DF2, 93 differences between them of over 0.3 eV (5.1 on average) were 15% off, and 95% had the right sign. So rev-vdW-DF2 missed our pass mark (0.5 eV and 15%). For 3 that burn two precursors' ligands, the mean absolute error was 5.53 eV (8.9% of the mean size) in rev-vdW-DF2, 4.46 (7.1%) in r²SCAN+rVV10, 5.67 (9.1%) in optB88-vdW and 4.88 (7.8%) in RPBE. So rev-vdW-DF2 missed our pass mark (the same).", "Against 15 barriers of small molecules on Ru, Rh, Ir and NiAl, derived from measurements (three are those of functionals that match molecular beams, one of them RPBE), the mean absolute error was 0.41 eV (46% of the mean size) in rev-vdW-DF2, 0.50 (55%) in r²SCAN+rVV10, 0.35 (39%) in optB88-vdW and 0.16 (18%) in RPBE. On average rev-vdW-DF2 put the 7 from the gas 0.56 eV (77%) too low, the 5 splittings on the surface 0.29 eV (31%) too low and the 3 recombinations 0.28 eV (22%) too high. In rev-vdW-DF2, 29 differences between them of over 0.2 eV (0.87 on average) were 58% off, and 86% had the right sign. So rev-vdW-DF2 missed our pass mark (0.2 eV and 25%, with differences under 50% off and 85% right in sign). RPBE met it. Trends between faces are barely tested. No measured case had a halogen, a precursor or a large ligand, or was on Mo or a silicide.", "Against 9 binding energies of H, O and small molecules on Ru, Rh and Ir, derived from measurements, the mean absolute error was 0.33 eV (29% of the mean size) in rev-vdW-DF2, 0.49 (43%) in r²SCAN+rVV10, 0.33 (29%) in optB88-vdW and 0.29 (25%) in RPBE. In rev-vdW-DF2, all of them were too strong. RPBE's error is mostly that of NH₃ and two alkanes, which it binds too weakly or not at all. In rev-vdW-DF2, 7 differences between them of over 0.2 eV (0.61 on average) were 25% off, and 100% had the right sign. So rev-vdW-DF2 missed our pass mark (0.2 eV and 25%, with differences under 50% off and 85% right in sign). Trends between faces are barely tested. No measured case had a halogen, a precursor or a large ligand, or was on Mo or a compound."], "this_network": {"fragments": 29, "steps": {"with a saddle": 38, "with no saddle on their lowest proposed path": 1, "dropped, since a fragment of theirs falls apart by itself": 1}, "layers": 7}, "how_steps_are_given": "Each functional's list is the reaction energy and the barrier (electronic, in eV), and log10 of the rate constant per second at 200, 300 and 400 °C. All are for the bare face, and count from reactants that lie apart, so crowding changes them. A rate is the constant times each reactant's coverage, and a landing's is for one site at its dose's pressure. The bonds and the prefactor are rev-vdW-DF2's, and the prefactor goes with the electronic barrier at 300 °C. The lists of fastest steps rank only scissions, chosen transfers and desorption, and not additions or most other reverse steps, which may be faster.", "cycle": {"simulation": "rev-vdW-DF2's at 150 °C", "outcome": "self-limited growth", "its last cycle's balance for each Ni atom, to two figures, without traces but with side reactions, which an endless supply of gas can make huge": "0.5 [NiCl2]2(g) + 0.65 Si3H8(g) → 0.34 NiSi2(s) + 0.67 NiSi(s) + 0.24 SiCl4(g) + 0.36 SiCl2(g) + 2.5 H2(g) + 0.24 HCl(g)", "route": "One closed route along that cycle's net flows, for one unit of NiSi. Others run beside it, so its net reaction needn't be the balance.", "net": {"reaction": "1/2 [NiCl2]2(g) + 1/2 Si3H8(g) → NiSi(s) + 1/2 SiCl4(g) + 2 H2(g)", "electronic energy, and free energy at 200, 300 and 400 °C with each gas at 1 bar, in eV": {"rev-vdW-DF2": [-3.76, -4.26, -4.35, -4.44], "r²SCAN+rVV10": [-3.42, -3.92, -4.01, -4.1], "optB88-vdW": [-3.51, -4.01, -4.1, -4.19], "RPBE": [-3.04, -3.54, -3.63, -3.72]}, "agreement": "The functionals agree on the sign at 300 °C, where they differ by up to 0.72 eV, or 18% of its mean size.", "by_other_methods": {"about": "Enthalpy at 298 K, partly from measurement. The gases and the solid's free atoms are in each method, in Gaussians, with rev-vdW-DF2's vibrations. The atoms condense by their elements' measured enthalpies of sublimation (CRC Handbook, 2000), and a compound forms from its elements in rev-vdW-DF2. It has no spin–orbit coupling, whose lowering of a heavy atom would put deposition further downhill. No rate or simulation uses it. Against the tabulated enthalpies of 12 reductions of gaseous halides and oxides by H₂, the mean absolute error was 0.46 eV (20% of the mean size) in ωB97M-V, 0.55 (23%) in ωB97M(2) and 0.35 (15%) in CCSD(T). So ωB97M-V missed our pass mark (0.5 eV and 15%). On the 26 reactions by which the slabs' methods were checked, the mean absolute error was 0.72 eV (21% of the mean size) in ωB97M-V, 0.85 (25%) in ωB97M(2) and 0.32 (9.4%) in CCSD(T). On the 3 that burn ligands, the mean absolute error was 1.68 eV (2.7% of the mean size) in ωB97M-V, 1.68 (2.7%) in ωB97M(2) and 0.32 (2.1%) in CCSD(T) (on the 1 that gave a value). No scored case had Rh or Ir. The double hybrid ωB97M(2) can break down on Ni and Co complexes: it gives 4.0 eV for Ni(CO)4 → Ni + 4 CO, over twice CCSD(T)'s 1.9. No scored case had Co.", "enthalpy_at_25_°C_eV": {"ωB97M-V": -3.5, "ωB97M(2)": -3.31}}}, "doses": [{"dose": "NiCl2", "sum": "1/3 NiSi2(s) + 1/2 [NiCl2]2(g) → 1/6 Ni2Si(s) + Ni* + 1/2 SiCl4(g)", "steps": [{"step": "[NiCl2]2(g) → 2 NiCl2*", "times": "1/2", "rev-vdW-DF2": [-7.21, 0.0, 3.5, 2.4, 1.1], "r²SCAN+rVV10": [0.0], "optB88-vdW": [-7.01, 0.0, 3.4, 2.2, 0.9], "RPBE": [-5.23, 0.0, 0.0, -1.1, -2.0]}, {"step": "NiCl2* → NiCl* + Cl*, with no saddle by assumption", "times": "1/2", "note": "Many starts of NiCl2* fell apart as they relaxed on the learned potential PET-MAD, so the simulation lets it split and rejoin with no saddle, beside any path that has one. DFT didn't test that.", "reaction_energy_eV": {"rev-vdW-DF2": -0.75, "r²SCAN+rVV10": -0.78, "optB88-vdW": -0.76, "RPBE": -0.87}}, {"step": "NiSi2(s) → NiSi(s) + Si*", "times": "1/3", "reaction_energy_eV": {"rev-vdW-DF2": -0.47, "r²SCAN+rVV10": -0.5, "optB88-vdW": -0.44, "RPBE": -0.46}}, {"step": "2 NiSi(s) → Ni2Si(s) + Si*", "times": "1/6", "reaction_energy_eV": {"rev-vdW-DF2": -0.1, "r²SCAN+rVV10": -0.28, "optB88-vdW": -0.04, "RPBE": -0.16}}, {"step": "NiCl2* + Si* → NiCl* + SiCl*", "times": "1/2", "rev-vdW-DF2": [-0.37, 0.55, 7.1, 8.1, 8.8], "r²SCAN+rVV10": [-0.35, 0.68, 5.6, 6.9, 7.8], "optB88-vdW": [-0.39, 0.5, 7.5, 8.5, 9.1], "RPBE": [-0.55, 0.49, 7.7, 8.6, 9.2], "bonds_at_the_saddle": "Ni–Cl 2.59 Å, Cl–Si 2.42 Å", "log10_prefactor": 12.9}, {"step": "NiCl* → Ni* + Cl*", "rev-vdW-DF2": [-0.16, 0.71, 5.0, 6.3, 7.2], "r²SCAN+rVV10": [-0.16, 0.83, 3.7, 5.3, 6.3], "optB88-vdW": [-0.19, 0.61, 6.0, 7.2, 8.0], "RPBE": [-0.22, 0.57, 6.5, 7.5, 8.3], "bonds_at_the_saddle": "Ni–Cl 3.47 Å", "log10_prefactor": 12.6}, {"step": "SiCl* + Cl* → SiCl2*", "times": "1/2", "rev-vdW-DF2": [0.84, 1.19, -0.3, 1.9, 3.4], "r²SCAN+rVV10": [1.06, -2.5, 0.1, 1.9], "optB88-vdW": [0.74, 1.2, -0.4, 1.8, 3.4], "RPBE": [0.78, 1.32, -1.7, 0.7, 2.4], "bonds_at_the_saddle": "Cl–Si 2.42 Å", "log10_prefactor": 12.3}, {"step": "SiCl2* + Cl* → SiCl3*", "times": "1/2", "rev-vdW-DF2": [0.62, 0.77, 4.4, 5.8, 6.8], "r²SCAN+rVV10": [0.7, 0.87, 3.4, 5.0, 6.1], "optB88-vdW": [0.57, 0.78, 4.3, 5.7, 6.7], "RPBE": [0.89, 3.2, 4.8, 6.0], "bonds_at_the_saddle": "Si–Cl 2.98 Å", "log10_prefactor": 12.6}, {"step": "SiCl3* + Cl* → SiCl4*", "times": "1/2", "rev-vdW-DF2": [1.53, 2.05, -9.3, -5.5, -2.8], "r²SCAN+rVV10": [1.67, 2.28, -11.7, -7.5, -4.5], "optB88-vdW": [1.53, 2.07, -9.5, -5.7, -3.0], "RPBE": [1.28, 2.09, -9.7, -5.8, -3.1], "bonds_at_the_saddle": "Si–Cl 2.13 Å", "log10_prefactor": 12.5}, {"step": "SiCl4* → SiCl4(g)", "times": "1/2", "rev-vdW-DF2": [0.41, 0.41, 12.0, 12.5, 12.9], "r²SCAN+rVV10": [0.44, 0.44, 11.7, 12.3, 12.7], "optB88-vdW": [0.52, 0.52, 10.8, 11.5, 12.0], "RPBE": [-0.24, 0.0, 13.0, 13.1, 13.1], "log10_prefactor": 16.1}]}, {"dose": "Si3H8", "sum": "1/6 Ni2Si(s) + Ni* + 1/2 Si3H8(g) → 1/3 NiSi2(s) + NiSi(s) + 2 H2(g)", "steps": [{"step": "Si3H8(g) → Si3H8*", "times": "1/2", "rev-vdW-DF2": [-0.6, 0.0, 4.9, 4.9, 4.8], "r²SCAN+rVV10": [-0.63, 0.0, 4.9, 4.9, 4.8], "optB88-vdW": [-0.67, 0.0, 4.9, 4.9, 4.8], "RPBE": [0.28, 0.28, -2.0, -1.3, -0.8]}, {"step": "Si3H8* → SiH3SiHSiH3* + H*", "times": "1/2", "note": "Its lowest proposed path had no saddle. Any further barrier is the height of a pose on that path over the lowest one.", "rev-vdW-DF2": [-1.34, 0.0, 13.0, 13.1, 13.1], "r²SCAN+rVV10": [-1.53, 0.0, 13.0, 13.1, 13.1], "optB88-vdW": [-1.34, 0.0, 13.0, 13.1, 13.1], "RPBE": [-1.32, 0.0, 13.0, 13.1, 13.1], "log10_prefactor": 13.1}, {"step": "SiH3SiHSiH3* → SiH3SiH* + SiH3*", "times": "1/2", "rev-vdW-DF2": [-0.57, 0.48, 7.6, 8.5, 9.1], "r²SCAN+rVV10": [-0.66, 0.5, 7.4, 8.3, 9.0], "optB88-vdW": [-0.52, 0.57, 6.6, 7.7, 8.4], "RPBE": [-0.53, 0.72, 5.1, 6.4, 7.3], "bonds_at_the_saddle": "Si–Si 3.07 Å", "log10_prefactor": 12.7}, {"step": "SiH3SiH* → SiH3* + SiH*", "times": "1/2", "rev-vdW-DF2": [-1.04, 0.27, 9.8, 10.2, 10.6], "r²SCAN+rVV10": [-1.26, 0.15, 11.1, 11.3, 11.5], "optB88-vdW": [-0.92, 0.38, 8.6, 9.3, 9.7], "RPBE": [-0.97, 0.39, 8.5, 9.2, 9.7], "bonds_at_the_saddle": "Si–Si 2.51 Å", "log10_prefactor": 12.6}, {"step": "SiH3* → SiH2* + H*", "rev-vdW-DF2": [-0.44, 0.41, 8.4, 9.1, 9.5], "r²SCAN+rVV10": [-0.56, 0.31, 9.4, 9.9, 10.3], "optB88-vdW": [-0.39, 0.54, 7.0, 7.9, 8.6], "RPBE": [-0.4, 0.5, 7.4, 8.2, 8.8], "bonds_at_the_saddle": "Si–H 2.18 Å", "log10_prefactor": 12.6}, {"step": "SiH2* → SiH* + H*", "rev-vdW-DF2": [-0.92, 0.3, 9.6, 10.0, 10.4], "r²SCAN+rVV10": [-1.16, 0.25, 10.1, 10.5, 10.8], "optB88-vdW": [-0.81, 0.41, 8.3, 9.0, 9.5], "RPBE": [-0.87, 0.34, 9.1, 9.6, 10.0], "bonds_at_the_saddle": "Si–H 1.81 Å", "log10_prefactor": 12.7}, {"step": "SiH* → Si* + H*", "times": "3/2", "rev-vdW-DF2": [-0.28, 0.56, 7.5, 8.5, 9.2], "r²SCAN+rVV10": [-0.32, 0.56, 7.5, 8.5, 9.2], "optB88-vdW": [-0.27, 0.62, 6.9, 8.0, 8.8], "RPBE": [-0.26, 0.6, 7.1, 8.2, 8.9], "bonds_at_the_saddle": "Si–H 2.02 Å", "log10_prefactor": 13.5}, {"step": "2 H* → H2*", "times": "2", "rev-vdW-DF2": [1.15, 1.33, -0.4, 2.0, 3.7], "r²SCAN+rVV10": [1.43, 1.52, -2.3, 0.4, 2.3], "optB88-vdW": [1.15, 1.39, -1.0, 1.5, 3.2], "RPBE": [1.08, 1.35, -0.6, 1.8, 3.5], "bonds_at_the_saddle": "H–H 0.88 Å", "log10_prefactor": 13.7}, {"step": "H2* → H2(g)", "times": "2", "rev-vdW-DF2": [0.07, 0.07, 10.9, 10.9, 10.8], "r²SCAN+rVV10": [0.06, 0.06, 11.0, 11.0, 10.9], "optB88-vdW": [0.08, 0.08, 10.7, 10.7, 10.7], "RPBE": [-0.02, 0.0, 11.8, 11.6, 11.4], "log10_prefactor": 11.5}, {"step": "Ni* → Ni(s)", "reaction_energy_eV": {"rev-vdW-DF2": 0.51, "r²SCAN+rVV10": 0.51, "optB88-vdW": 0.49, "RPBE": 0.59}}, {"step": "Ni2Si(s) + Si* → 2 NiSi(s)", "times": "1/6", "reaction_energy_eV": {"rev-vdW-DF2": 0.1, "r²SCAN+rVV10": 0.28, "optB88-vdW": 0.04, "RPBE": 0.16}}, {"step": "1/2 Ni(s) + Si* → 1/2 NiSi2(s)", "times": "2", "reaction_energy_eV": {"rev-vdW-DF2": -0.02, "r²SCAN+rVV10": 0.07, "optB88-vdW": -0.04, "RPBE": 0.0}}, {"step": "NiSi2(s) → NiSi(s) + Si*", "times": "2/3", "values": "as above"}]}]}, "competing_reactions": {"fastest_steps_of_each_reactant_and_ligand": {"NiCl2*": [{"step": "NiCl2* → NiCl* + Cl*, with no saddle by assumption", "values": "as above"}, {"step": "NiCl2* → NiCl* + Cl*", "rev-vdW-DF2": [-0.75, 0.2, 10.4, 10.8, 11.1], "r²SCAN+rVV10": [-0.78, 0.25, 9.9, 10.4, 10.7], "optB88-vdW": [-0.76, 0.21, 10.3, 10.7, 11.0], "RPBE": [-0.87, 0.18, 10.6, 11.0, 11.2], "bonds_at_the_saddle": "Ni–Cl 2.62 Å", "log10_prefactor": 12.6}, {"step": "NiCl2* + SiH3* → NiCl* + SiH3Cl*", "note": "In DFT further bonds parted beyond its top.", "rev-vdW-DF2": [7.3, 8.5, 9.1], "r²SCAN+rVV10": [0.74, 0.74, 5.6, 7.1, 8.2], "optB88-vdW": [0.54, 0.54, 7.8, 8.6, 9.0], "RPBE": [0.4, 0.44, 7.6, 8.3, 8.8], "bonds_at_the_saddle": "Ni–Cl 2.27 Å, Cl–Si 2.77 Å", "log10_prefactor": 13.6}, {"step": "NiCl2* → NiCl2(g)", "rev-vdW-DF2": [4.15, 4.15, -26.4, -18.8, -13.5], "r²SCAN+rVV10": [4.05, 4.05, -25.4, -18.0, -12.8], "optB88-vdW": [4.03, 4.03, -25.1, -17.8, -12.7], "RPBE": [2.95, 2.95, -13.6, -8.3, -4.6], "log10_prefactor": 17.6}], "Si3H8*": [{"step": "Si3H8* → SiH3SiHSiH3* + H*", "values": "as above"}, {"step": "Si3H8* → SiH3SiH2SiH2* + H*", "rev-vdW-DF2": [-1.22, 0.0, 12.4, 12.3, 12.2], "r²SCAN+rVV10": [-1.47, 0.0, 13.0, 13.1, 13.1], "optB88-vdW": [-1.14, 0.15, 10.6, 10.8, 10.9], "RPBE": [-1.12, 0.1, 11.1, 11.2, 11.3], "bonds_at_the_saddle": "Si–H 1.88 Å", "log10_prefactor": 12.3}, {"step": "Si3H8* → Si3H8(g)", "rev-vdW-DF2": [0.6, 0.6, 10.6, 11.6, 12.2], "r²SCAN+rVV10": [0.63, 0.63, 10.2, 11.3, 12.0], "optB88-vdW": [0.67, 0.67, 9.8, 10.9, 11.7], "RPBE": [-0.28, 0.0, 13.0, 13.1, 13.1], "log10_prefactor": 16.8}]}, "the_precursor_alone": {"about": "One dose and purge of the precursor on the clean face at 400 °C, in rev-vdW-DF2's simulation.", "gases_given_off_less_taken_up_per_nm2": {"NiCl2(g)": -32, "Cl2(g)": 17, "SiCl4(g)": 6.2, "[NiCl2]2(g)": -0.13, "SiCl2(g)": 0.024}, "left_on_each_nm2": {"Ni*": 7.8, "NiCl2*": 0.92}, "doubt": "For its gases to leave at 400 °C, the model's crowding has to weaken their binding: Cl2's by at least 2.6 eV. On a real face they may stay, or react in another way.", "one_of_its_routes": "NiCl2(g) → Ni* + Cl2(g)", "steps": [{"step": "NiCl2(g) → NiCl2*", "rev-vdW-DF2": [-4.15, 0.0, 3.4, 3.8, 3.8], "r²SCAN+rVV10": [-4.05, 0.0, 3.2, 3.8, 3.8], "optB88-vdW": [-4.03, 0.0, 3.5, 3.8, 3.8], "RPBE": [-2.95, 0.0, 3.9, 3.8, 3.8]}, {"step": "NiCl2* → NiCl* + Cl*, with no saddle by assumption", "values": "as above"}, {"step": "NiCl* → Ni* + Cl*", "values": "as above"}, {"step": "2 Cl* → Cl2(g)", "note": "No minimum was found for Cl2*, whose pieces stand for it.", "rev-vdW-DF2": [4.84, 4.84, -35.6, -26.7, -20.6], "r²SCAN+rVV10": [5.34, 5.34, -40.9, -31.1, -24.3], "optB88-vdW": [4.91, 4.91, -36.3, -27.3, -21.0], "RPBE": [4.3, 4.3, -29.9, -22.0, -16.5], "log10_prefactor": 15.8}]}, "by_thermodynamics": {"about": "Each reactant's most favourable overall reaction by itself or with the film, whatever its rate, among the calculated solids and this network's gases, by rev-vdW-DF2's free energy at 300 °C.", "NiCl2": {"reaction": "2 NiSi(s) + NiCl2(g) → 3/2 Ni2Si(s) + 1/2 SiCl4(g)", "electronic energy, and free energy at 200, 300 and 400 °C with each gas at 1 bar, in eV": {"rev-vdW-DF2": [-3.32, -2.82, -2.72, -2.62], "r²SCAN+rVV10": [-3.12, -2.62, -2.52, -2.42], "optB88-vdW": [-3.21, -2.71, -2.61, -2.51], "RPBE": [-2.79, -2.29, -2.2, -2.1]}, "agreement": "The functionals agree on the sign at 300 °C, where they differ by up to 0.52 eV, or 21% of its mean size."}, "Si3H8": {"reaction": "3 NiSi(s) + Si3H8(g) → 3 NiSi2(s) + 4 H2(g)", "electronic energy, and free energy at 200, 300 and 400 °C with each gas at 1 bar, in eV": {"rev-vdW-DF2": [-0.84, -2.31, -2.58, -2.85], "r²SCAN+rVV10": [-1.04, -2.51, -2.78, -3.06], "optB88-vdW": [-0.44, -1.91, -2.18, -2.46], "RPBE": [-0.26, -1.73, -2.0, -2.28]}, "agreement": "The functionals agree on the sign at 300 °C, where they differ by up to 0.78 eV, or 33% of its mean size."}}, "decomposition_in_the_gas": {"method": "Single points in Gaussian bases in our DFT code, on PBE0-D3(BJ) structures, for the single steps that a search with the learned potential OrbMol-v2 found likeliest. Saddles have transition-state theory's rates, and bonds that break without one a ceiling, from rejoining at every collision. The rates are for 10 Pa of the vapour in 100 Pa of N2, and are forward ones alone, so less is lost where the products rejoin. Surfaces, chains and routes of several steps aren't counted, and can be far faster. Against 5 measured rates of silanes' and aluminium alkyls' eliminations at high pressure, the rates were off by a mean factor of 18.1 in ωB97M-V, 19.8 in PBE0-D3(BJ) and 86.0 in r²SCAN-D4. As free-energy barriers, in ωB97M-V, 8 differences between them of over 0.2 eV (0.68 on average) were 29% off, and 100% had the right sign. So ωB97M-V missed our pass mark (tenfold, with differences under 50% off and 85% right in sign). No transition metal's rate was checked, nor the slowing at low pressure. These rates aren't in the simulation.", "NiCl2": {"fastest_at_400_°C": "NiCl2 → NiCl + Cl", "doubts": ["These are the rates of the route through single NiCl2 alone, and neither the vapour's rate nor a ceiling on it: at 300 °C it's mostly oligomers, which may decompose far faster by themselves."], "log10 of the calculated channels' forward rate per second at 200, 300 and 400 °C": {"ωB97M-V": [-29.8, -21.9, -16.8], "PBE0-D3(BJ)": [-31.4, -23.2, -17.9], "r²SCAN-D4": [-35.1, -26.2, -20.6], "ωB97M(2)": [-28.6, -20.9, -16.0], "CCSD(T)": [-32.5, -24.1, -18.7]}, "notes_on_the_results": {"doubts": ["The splitting of Ni2Cl4 isn't counted as decomposition. In ωB97M-V, under 0.1% of the formula units in 10 Pa are single NiCl2 at 100 °C, and 96.7% at 400 °C. The total lacks their reactions with each other, and the oligomers' own channels."]}}, "Si3H8": {"fastest_at_400_°C": "Si3H8 → SiH3SiH + SiH4", "log10 of a ceiling on the calculated channels' forward rate per second at 200, 300 and 400 °C": {"ωB97M-V": [-6.4, -2.3, 0.6], "PBE0-D3(BJ)": [-8.8, -4.2, -1.2], "r²SCAN-D4": [-8.9, -4.2, -1.1], "ωB97M(2)": [-6.9, 0.2], "CCSD(T)": [-7.0, 0.2]}}}}, "simulated_growth": {"about": "Simulated every 25 °C. Growth is the metal's atoms a nm² in the last cycle, and counts from 0.15. It's unlimited, as in chemical vapour deposition, if it's over 30 or if a dose of the precursor by itself still deposits over a quarter as much after 200 to 1,900 s of it, on the shared steps, which lack any traps or routes that this cycle's add. That deposit may then still be changing, by tenfold or more. What one reactant deposits otherwise is named at about that share, and etching is a net loss of the metal. Such rates assume an endless supply of gas. Self-limited growth needn't be saturated, since the cycle may clear the residues that stop a reactant by itself. A window is where growth is self-limited, the metal's share of the deposit is within 9 at.% of the film's, the precursor doesn't go on depositing with its residues, and no foreign solid is named. One is named only if it's favoured at the end of every dose (in unlimited growth, of the precursor's), among the elements and the incomplete set of compounds, nearly all binary, that were calculated. The face also has to hold over one atom a nm² of each of its foreign elements, even if only in whole ligands, so a solid may be favoured within a window too. Of several, the one that gains most for each of its atoms is named, though another may be more stable. All four functionals put every checked deposition from a halide, a carbonyl or RuO4 too far uphill, by about half of its enthalpy's mean size, so a lack of growth, or etching, may be false even where they agree.", "doubt": "At 150 °C in rev-vdW-DF2; 375 and 550 to 650 °C in RPBE the deposit's ratio of Si to Ni is over an eighth off 1, so some or all of it is another silicide or the metal, though it counts as NiSi. For this halide the functionals may err downhill. rev-vdW-DF2's enthalpy of NiCl2(g) → Ni(s) + Cl2(g) at 25 °C is 0.29 eV, 63% under CCSD(T)'s 0.78 (which uses the metal's measured sublimation), and optB88-vdW's is near it. So their growth, above all by the precursor alone, may be false or begin too cold. Any metal from the precursor by itself grows at this compound face's rates, though it would soon cover the face, so such growth may be false. In rev-vdW-DF2 NiCl2's dose is over 10,000 times its vapour pressure at 50 to 275 °C, so it would probably just condense there. The model doesn't let it, so any growth there may be false. In rev-vdW-DF2 at 175 to 400 °C a dose converts or removes nearly all of the main solid in the one layer within reach, so with a deeper reach it might go on. Whether rev-vdW-DF2 has a window rests on which adsorbates are assumed to crowd each other.", "rev-vdW-DF2": {"outcomes": {"50 °C": "no growth of NiSi", "75 °C": "no growth of NiSi, with solid NiCl2 favoured", "100 °C": "self-limited growth, off the film's composition, with solid NiCl2 favoured", "125 °C": "self-limited growth, off the film's composition", "150 °C": "self-limited growth", "175 to 200 °C": "self-limited growth, off the film's composition; a dose converts or removes nearly all of the main solid within reach, so the amounts may depend on that assumed depth", "225 to 300 °C": "unlimited growth, off the film's composition, with solid NiCl2 favoured; a dose converts or removes nearly all of the main solid within reach, so the amounts may depend on that assumed depth", "325 to 650 °C": "unlimited growth, off the film's composition; a dose converts or removes nearly all of the main solid within reach, so the amounts may depend on that assumed depth"}, "°C": [100, 150, 200, 250, 300, 350, 400], "Ni in a cycle": [0.44, 8.7, 23, 37, 41, 44, 48], "Si in a cycle": [0.15, 12, 46, 75, 83, 87, 96], "Ni from the precursor alone": [0.026, 0.023, 0.59, 3.0, 6.7, 11, 16], "at_75_°C_where_the_cycles_give_no_growth": {"left_on_each_nm2": {"NiCl2*": 5.0, "SiCl3*": 3.3}, "most_limiting_step": "NiCl2* + H* → NiCl* + HCl*, in the dose and purge of Si3H8. Its barrier on the bare face is 1.18 eV. Made ten times faster both ways, it raises the growth a few cycles later from 0.043 to 0.25, the most of 21 tried that pile up no residue. Over the last 20 of 200 more cycles the mean growth is 0.22 with that haste, and 0.043 without."}}, "r²SCAN+rVV10": {"outcomes": {"50 °C": "no growth of NiSi", "75 to 125 °C": "no growth of NiSi, with solid NiCl2 favoured", "150 °C": "self-limited growth, off the film's composition, with solid NiCl2 favoured", "175 °C": "self-limited growth, off the film's composition", "200 °C": "self-limited growth; a dose converts or removes nearly all of the main solid within reach, so the amounts may depend on that assumed depth", "225 to 450 °C": "self-limited growth, off the film's composition; a dose converts or removes nearly all of the main solid within reach, so the amounts may depend on that assumed depth", "475 to 650 °C": "unlimited growth, off the film's composition; a dose converts or removes nearly all of the main solid within reach, so the amounts may depend on that assumed depth"}, "°C": [100, 150, 200, 250, 300, 350, 400], "Ni in a cycle": [0.015, 0.55, 8.1, 22, 25, 27, 26], "Si in a cycle": [0.0078, 0.28, 8.2, 44, 49, 54, 51], "Ni from the precursor alone": [0, 0, 0, -0.012, 0.0057, 0, 0], "at_125_°C_where_the_cycles_give_no_growth": {"left_on_each_nm2": {"NiCl2*": 4.5, "SiCl3*": 3.3}, "most_limiting_step": "SiCl3* + Cl* → SiCl4*, in the dose and purge of Si3H8. Its barrier on the bare face is 2.28 eV. Made ten times faster both ways, it raises the growth a few cycles later from 0.095 to 0.22, the most of 25 tried that pile up no residue. Over the last 20 of 200 more cycles the mean growth is 0.22 with that haste, and 0.095 without."}}, "optB88-vdW": {"outcomes": {"50 to 75 °C": "no growth of NiSi, with solid NiCl2 favoured", "100 °C": "self-limited growth, off the film's composition, with solid NiCl2 favoured", "125 to 150 °C": "self-limited growth, off the film's composition", "175 to 200 °C": "self-limited growth, off the film's composition; a dose converts or removes nearly all of the main solid within reach, so the amounts may depend on that assumed depth", "225 to 300 °C": "unlimited growth, off the film's composition, with solid NiCl2 favoured; a dose converts or removes nearly all of the main solid within reach, so the amounts may depend on that assumed depth", "325 to 650 °C": "unlimited growth, off the film's composition; a dose converts or removes nearly all of the main solid within reach, so the amounts may depend on that assumed depth"}, "°C": [100, 150, 200, 250, 300, 350, 400], "Ni in a cycle": [0.2, 4.7, 28, 31, 31, 32, 44], "Si in a cycle": [0.03, 2.4, 55, 62, 62, 64, 88], "Ni from the precursor alone": [0, 0.0091, 0.068, 0.3, 0.74, 2.3], "at_75_°C_where_the_cycles_give_no_growth": {"left_on_each_nm2": {"Ni*": 6.4, "NiCl2*": 4.9, "SiCl3*": 3.3}, "most_limiting_step": "NiCl2* + H* → NiCl* + HCl*, in the dose and purge of Si3H8. Its barrier on the bare face is 1.21 eV. Made ten times faster both ways, it raises the growth a few cycles later from 0.018 to 0.13, the most of 24 tried that pile up no residue. Over the last 20 of 200 more cycles the mean growth is 0.15 with that haste, and 0.026 without."}}, "RPBE": {"outcomes": {"50 to 125 °C": "no growth of NiSi", "150 °C": "self-limited growth, off the film's composition", "175 °C": "self-limited growth, off the film's composition; a dose converts or removes nearly all of the main solid within reach, so the amounts may depend on that assumed depth", "200 °C": "self-limited growth, off the film's composition", "225 to 350 °C": "self-limited growth, off the film's composition; a dose converts or removes nearly all of the main solid within reach, so the amounts may depend on that assumed depth", "375 to 650 °C": "self-limited growth; a dose converts or removes nearly all of the main solid within reach, so the amounts may depend on that assumed depth"}, "°C": [100, 150, 200, 250, 300, 350, 400], "Ni in a cycle": [0.011, 0.32, 1.0, 2.8, 4.5, 7.3, 9.4], "Si in a cycle": [0.0053, 0.16, 0.42, 2.2, 4.4, 9.1], "Ni from the precursor alone": [0, -0.022, -0.045, -0.03, 0, 0, 0], "at_125_°C_where_the_cycles_give_no_growth": {"left_on_each_nm2": {"SiCl3*": 3.3, "Ni*": 2.6, "NiCl2*": 2.4, "NiCl*": 1.7}, "most_limiting_step": "SiH3SiHSiH3* → SiH3SiH* + SiH3*, in the dose and purge of Si3H8. Its barrier on the bare face is 0.72 eV. Made ten times faster both ways, it raises the growth a few cycles later from 0.074 to 0.13, the most of 14 tried that pile up no residue. Over the last 20 of 200 more cycles the mean growth is 0.12 with that haste, and 0.074 without."}}, "rev-vdW-DF2, if every adsorbate crowds every other": {"50 to 150 °C": "no growth of NiSi, with solid NiCl2 favoured", "175 °C": "no growth of NiSi", "200 to 300 °C": "unlimited growth, off the film's composition, with solid NiCl2 favoured", "325 to 500 °C": "unlimited growth, off the film's composition", "525 to 650 °C": "unlimited growth, off the film's composition; a dose converts or removes nearly all of the main solid within reach, so the amounts may depend on that assumed depth"}, "rev-vdW-DF2, if a metal atom can join or leave the film with one halogen, as at a kink": {"50 to 75 °C": "no growth of NiSi, with solid NiCl2 favoured", "100 °C": "self-limited growth, off the film's composition, with solid NiCl2 favoured", "125 °C": "self-limited growth, off the film's composition", "150 °C": "self-limited growth; a dose converts or removes nearly all of the main solid within reach, so the amounts may depend on that assumed depth", "175 to 300 °C": "unlimited growth, off the film's composition, with solid NiCl2 favoured; a dose converts or removes nearly all of the main solid within reach, so the amounts may depend on that assumed depth", "325 to 650 °C": "unlimited growth, off the film's composition; a dose converts or removes nearly all of the main solid within reach, so the amounts may depend on that assumed depth"}}, "one_simulated_cycle": {"about": "Cycle 12 of rev-vdW-DF2's simulation at 150 °C, on each nm². Only the largest amounts are given.", "doses": [{"dose": "NiCl2", "gases_given_off_less_taken_up": {"[NiCl2]2(g)": -4.3, "SiCl4(g)": 2.0, "SiCl2(g)": 1.9, "HCl(g)": 1.9, "SiHCl3(g)": 0.075, "NiCl2(g)": -0.027, "H2(g)": 0.0057}, "left_after_its_purge": {"Cl*": 5.2, "SiCl3*": 3.3, "Ni*": 2.6, "NiCl2*": 1.0, "H*": 0.54}, "change_in_solids": {"Ni2Si(s)": 5.7, "NiSi(s)": -4.2, "NiSi2(s)": -2.1, "Ni3Si2(s)": 0.041}}, {"dose": "Si3H8", "gases_given_off_less_taken_up": {"H2(g)": 22, "Si3H8(g)": -5.7, "SiCl2(g)": 1.2, "HCl(g)": 0.17, "SiHCl3(g)": 0.098, "SiCl4(g)": 0.085, "SiH3Cl(g)": 0.0061}, "left_after_its_purge": {"Cl*": 5.3, "SiCl2*": 4.0, "H*": 2.6, "SiCl*": 0.41, "Si*": 0.077}, "change_in_solids": {"NiSi(s)": 10, "Ni2Si(s)": -5.7, "NiSi2(s)": 5.1, "Ni3Si2(s)": -0.04}}]}, "simulated_window_up_to_400_°C": {"rev-vdW-DF2": "150 °C", "r²SCAN+rVV10": "200 °C", "optB88-vdW": "none", "RPBE": "375 to 400 °C", "agreement": "The functionals disagree on whether there is one.", "rev-vdW-DF2, if every adsorbate crowds every other": "none", "rev-vdW-DF2, if a metal atom can join or leave the film with one halogen, as at a kink": "150 °C", "caveat": "Within rev-vdW-DF2's window, a long dose of the precursor by itself favours solid NiCl2. So it would condense at this pressure.", "self-limited growth, without the window's other conditions": {"rev-vdW-DF2": "100 to 200 °C", "r²SCAN+rVV10": "150 to 400 °C", "optB88-vdW": "100 to 200 °C", "RPBE": "150 to 400 °C"}}}